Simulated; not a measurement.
{"formula": "Ca4Al2Si2O11", "space_group": "C2", "property": "point defect", "of": {"defect": "Al on Si's site"}, "method": {"name": "r²SCAN supercell at one k-point, searched from several starting structures in PBEsol, relaxed in VASP, given its energies by single points in our DFT code, corrected for its size, and set against HSE06's band edges", "program": "VASP 6.6.1 for the supercells' structures, with our DFT code for their energies, our DFT code for the band edges and the permittivity, and pydefect 0.10.1 for the correction", "known_error": "This sort of defect wasn't checked systematically, but donors' levels deeper than 0.1 eV were 0.4 eV from measured ones on average, and anion vacancies' 0.6 eV, and localised holes were up to 0.8 eV too deep; formation energies were 0.5 eV off for Schottky and Frenkel pairs, nearly all in halides, and a like calculation of neutral oxygen vacancies was 0.8 eV off. All those tests but the oxygen vacancies' had VASP's energies for the supercells, and not our DFT code's. The cells weren't relaxed again in our DFT code, which would usually change the energies only slightly. A capture's relaxation and emission peak are more sensitive to that."}, "notes": ["Charges from +3 to −1 were calculated, in a supercell of 76 atoms whose images lie 10.4 Å apart. There, at one mean-value k-point, away from Γ, VASP relaxed 15 defect structures with PBEsol, and then, with r²SCAN, the best at each charge that the defect held. A relaxation stops, often at its first step in the second functional, once it is predicted to gain under 4 meV more in the first or 8 meV in the second, and that gain is counted. One that runs out of steps may have up to 50 meV left. The size correction (after Kumagai and Oba) uses a static permittivity of 11.6 to 19.1 by axis.", "The remaining notes are on the crystal's structure and ground state.", "The gap in r²SCAN is typically 20 to 30% too narrow, by our tests."], "caution": "Some of these results are doubtful; see the notes after them.", "values": {"host_band_gap_eV": 6.57, "stable_charges": [0, -1], "further_charges_may_be_stable": true, "transition_levels": [{"charges": "0/-1", "above_valence_band_eV": 1.08, "below_conduction_band_eV": 5.49, "kind": "hole localised at the defect"}], "formation_energy_with_fermi_level_at_valence_band_top_eV": {"+1": null, "0": 1.34, "-1": 2.41}, "formation_energy_with_fermi_level_in_mid_gap_eV": -0.87, "growth_for_these_energies": {"favours_the_defect": "most", "chemical_potentials_from_elements_at_0_K_eV": {"Al": -6.64, "Si": -7.67}, "in_equilibrium_with": ["the phases into which the crystal would decompose, in its place", "O₂ gas at 1000 K and 1 bar", "solid Ca₂SiO₄ from the Materials Project", "solid Ca₂Al₂SiO₇ from the Materials Project", "solid CaAl₂O₄ from the Materials Project"]}, "opposite_growth": {"chemical_potentials_from_elements_at_0_K_eV": {"Al": -0.92, "Si": 0.0}, "in_equilibrium_with": ["the phases into which the crystal would decompose, in its place", "elemental Si", "solid Ca₂SiO₄ from the Materials Project", "solid Ca₂Al₂SiO₇ from the Materials Project", "solid Ca₃Al₂Si₃O₁₂ from the Materials Project"], "adds_to_formation_energy_eV": 1.95}, "unpaired_electrons": {"0": 1, "-1": 0}, "capture_of_a_carrier": {"charge_before": 0, "captures": "electron", "zero_phonon_line_eV": 5.49, "relaxation_energy_eV": 1.32, "mean_phonon_energy_meV": 67, "huang_rhys_factor": 19.6, "classical_barrier_to_nonradiative_capture_eV": 3.3, "emission_peak_if_radiative_eV": 4.17, "emission_width_at_300_K_eV": 0.76}}, "structure": {"cell": {"a": 9.146, "b": 5.206, "c": 9.125, "beta": 109.52}, "sites": [["Ca", "2a", 0, 0, 0], ["Ca", "2b", 0, 0.5685, 0.5], ["Ca", "4c", 0.2382, 0.5061, 0.2215], ["Al", "4c", 0.1277, 0.507, 0.8793], ["Si", "4c", 0.1095, 0.0157, 0.3389], ["O", "2a", 0, 0.5334, 0], ["O", "4c", 0.0163, 0.7931, 0.7535], ["O", "4c", 0.0203, 0.2893, 0.2812], ["O", "4c", 0.1662, 0.9541, 0.5193], ["O", "4c", 0.2249, 0.2251, 0.9906], ["O", "4c", 0.2483, 0.9957, 0.2622]], "relaxed_in": "r²SCAN", "starting_structure": "a calculated one from the Materials Cloud three-dimensional crystals database, as copied in the data set Massive Atomic Diversity"}, "ground_state": {"method": "r²SCAN", "program": "our DFT code", "energy_above_hull_meV_per_atom": 34, "magnetic_order": "none"}, "notes_on_the_results": {"notes": ["Aligned by the mean electrostatic potential, HSE06's valence-band top lies 0.82 eV below r²SCAN's, and its conduction-band bottom 0.19 eV above r²SCAN's, whose gap is 5.56 eV with the supercell's settings. Unless it is said below, a deep level stays put while those edges move, so its depth changes by that edge's shift.", "The formation energies and levels are from single points in our DFT code with r²SCAN, at the same k-point, on the structures that VASP relaxed: the perfect cell's and the defect's at charges of +3, +2, +1, 0 and −1, and also as the trapped hole distorts it. The elements' energies are our DFT code's too, as the chemical potentials are. The structures, the spins, the orbitals that decide which states count and the relaxation that follows a capture are VASP's. So are r²SCAN's own gap and band edges above, and the energy by which the perfect crystal traps a carrier, which therefore compares only roughly with the energies here.", "At the level (0/−1) the hole is localised on a pair of O that were 2.61 Å apart. Its energy is taken from the orbital that it empties, in the distorted cell with that orbital filled, since r²SCAN would spread it out, and moves with the valence-band top from r²SCAN to HSE06. It isn't known whether the defect can turn positive, since no starting structure put a second hole into the first one's distortion.", "At a charge of −1, it has 4 O at 1.68 to 1.77 Å, where Si had 4 O at 1.58 to 1.65 Å. At a charge of 0 the defect has the localised hole. It is shared by two O, which close from 2.61 to 2.37 Å and hold 44% and 37% of its orbital.", "At a charge of +1 it or the atoms near it can rearrange, but the best such structure that was found didn't come out stable: it has 5 O at 1.72 to 1.94 Å, where Si had 4 O at 1.58 to 1.65 Å, and lies 0.7 Å off the site, and 2 O atoms have moved 1.0 Å off their sites, and two O have formed a bond of 1.52 Å.", "These energies put the crystal 34 meV per atom above its competing phases of other formulas, so it is taken as level with them, which narrows the chemical potentials' range or fixes them.", "At a charge of 0 the defect can capture an electron from the conduction-band bottom, which frees 5.49 eV. The atoms then move, by 2.1 amu^½ Å in mass-weighted distance, and give 1.32 eV to phonons, so the emission peaks at 4.17 eV. Of that relaxation, 0.47 eV is the correction for the cell's size, mostly for the ions' polarisation beyond it. The motion and its forces are only those within the cell. By the forces that set off that motion, the phonons' mean energy is 67 meV, and so the Huang–Rhys factor is 20. That makes the band 0.70 eV wide at half its height in the cold, and 0.76 eV at 300 K. The two states' parabolas cross 3.3 eV up, which is the classical barrier to capture without light. Any error in HSE06's gap passes into these energies. Stiff modes rule the phonons' mean energy, so the Huang–Rhys factor is a lower bound. The electron is taken from its band's edge, though by this method it first traps itself in this crystal, by 0.67 eV, which would lower the zero-phonon line by as much. In our tests in GaN, this method's emission peaks were 0.15 to 0.9 eV too low.", "At a charge of +2, r²SCAN's own state would be stable. It is left out, since this method can't put a further hole's energy on the same footing as the trapped first one's, so the defect may well turn positive.", "A state at a charge of +2 isn't counted, since this method can't put a further, loosely held hole on the same footing as the trapped first one.", "By this method a hole also traps itself in the perfect crystal, by 0.83 eV, so no more than the rest of its depth binds it to the defect.", "O₂ is taken as no richer than at 1000 K and 1 bar, and all else is at 0 K. With the Fermi level less than 4.15 eV below the conduction-band bottom its energy is below zero, so it would form until it had pushed the Fermi level back.", "Only the nearest neighbours are listed, so longer bonds may be left out. HSE06 often makes so wide a gap too narrow, by a few tenths of an eV or, in the widest, by over 2 eV, so levels may lie further from one edge or both than is given, and one just inside the true gap may be missed. The edges' error also passes into the formation energies of charged states, and of those with a shallow or localised carrier.", "With two or more holes, this defect may have a lower structure than the search found, since two O atoms can then bond, and not every pair was tried. So the values that this is likeliest to change aren't given, and the others are for the structures that were found."]}, "run_times": {"this_property": ["Our DFT code, r²SCAN single point (19 atoms, 64 k-points): 16 s on 4 vCPUs (AMD EPYC).", "Our DFT code, HSE06 single point with band energies (19 atoms, 24 k-points, bands at 1 k-point): 52 s on 16 vCPUs (AMD EPYC).", "Our DFT code, r²SCAN single point with band energies (19 atoms, 98 k-points, bands at 4 k-points): 20 s on 4 vCPUs (AMD EPYC).", "Our DFT code, r²SCAN DFPT Γ-point phonons, permittivity and Born charges with their ground state (19 atoms, 64 k-points, further k-points of its own for the field's response): 36 s on 16 vCPUs (AMD EPYC).", "pydefect, finite-size charge corrections, 22 runs: 2 to 4 s each on 4 vCPUs, summing to 64 s.", "Our DFT code, r²SCAN single point, 7 runs (76 atoms, 1 k-point): from 18 s (charged cell) to 38 s (spin-polarised, charged cell) on 4 vCPUs (Intel Xeon), summing to 3.0 min.", "Our DFT code, r²SCAN single point with band energies (19 atoms, 98 k-points, bands at 14 k-points): 27 s on 4 vCPUs (Intel Xeon).", "Its runs, timed or not, include those on the perfect crystal, and any on an element, but not those behind its hull of competing phases."]}}